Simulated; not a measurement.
{"material": "amorphous Si₅₃Al₄₇ oxide", "family": "silicate glasses and oxynitrides", "design": {"base": "Si", "second": "Al", "second_percent": 47, "third": null, "third_percent": 0, "fourth": null, "fourth_percent": 0, "nitrogen": 0}, "nominal_atomic_percent": {"Al": 17.0, "O": 63.83, "Si": 19.17}, "method": "One cell of this glass, which learned potentials quenched from the melt and DFT then relaxed. One cell's values scatter about the glass's. Springs kept the hot anions from pairing. So fast a quench leaves more disorder than a real glass has, and the composition may really crystallise or unmix. VASP then calculated the cells in r²SCAN+rVV10 at one k-point, without spin. A cell counts as relaxed if no force is over 0.15 eV/Å. A learned potential proposes how the ions follow a strain or a field, and directions in which it slides are pinned. That can leave one cell's modulus a fifth too high. The moduli are Voigt's averages, an upper bound. Neighbours are counted within 1.32 times the cation's usual distance to its three nearest anions, and their means are over the cations. The mean bond length averages each kind of bond's median. The formation energy is from the elements' crystals and molecules, whose runs had their own cutoff and k-meshes, with no correction. The electrons' responses are plain r²SCAN's. The spectrum is of independent electrons on a finer mesh, with the empty bands raised by HSE06's shift. Tauc's line is fitted where α is 30,000 to 200,000 per cm, and no gap is given where it ends well below the cells' lowest transitions. The index is at 633 nm, from ε∞ in a finite field, with that spectrum's dispersion.", "check_against_measurements": {"summary": "Against measurements on dense films and bulk glasses of oxides and oxynitrides, this method's mean error, and its root-mean-square error in a change, were: density 1% low and 5% (45 cases); Young's modulus 18% low and 21% (29 cases); index 1% high and 3% (34 cases); dielectric constant κ 3% low and 37% (76 cases); Tauc gap 13% low and 23% (31 cases, and 1 with no value). Over amorphous materials of all sorts, they were 1% high and 2% for 50 bond lengths, and 1% high and 13% for 53 coordination numbers. No formation energy or thermal conductivity was compared.", "properties": {"density": {"bar": "met", "least_change_taken_as_resolved": "12%"}, "Young's modulus": {"bar": "missed, with an error in a change of 21% (23% among films), against a bar of 11% and 64% for predicting no change", "least_change_taken_as_resolved": "26%"}, "refractive index": {"bar": "missed, with an error in a change of 4.1% among films, against a bar of 3.5% and 19% for predicting no change", "least_change_taken_as_resolved": "7%"}, "dielectric constant κ": {"bar": "missed, with an error in a change of 37% (45% among films), against a bar of 15% and 90% for predicting no change", "least_change_taken_as_resolved": "57%"}, "Tauc gap": {"bar": "missed, with an error in a change of 23%, against a bar of 9% and 39% for predicting no change", "least_change_taken_as_resolved": "26%"}, "mean bond length": {"bar": "missed, with an error in a change of 2.7% among films, against a bar of 2% and 22% for predicting no change", "least_change_taken_as_resolved": "4%"}, "mean coordination number": {"bar": "missed, with an error in a change of 13% (15% among films), against a bar of 10% and 69% for predicting no change", "least_change_taken_as_resolved": "17%"}}}, "atoms_in_the_cell": {"Al": 18, "O": 65, "Si": 19}, "density_g_per_cm3": 2.563, "youngs_modulus_gpa": 94.466, "mean_coordination": 4.189, "mean_bond_length_angstrom": 1.711, "formation_energy_ev_per_atom": -3.035, "static_dielectric_constant": 5.583, "refractive_index": 1.547, "tauc_gap_ev": 6.206, "bulk_modulus_gpa": 64.21, "shear_modulus_gpa": 37.642, "electronic_dielectric_constant": 2.364, "hse06_gap_between_levels_at_gamma_ev": 5.585, "failures": [], "structure_from_the_learned_potential": {"cubic_cell_side_angstrom": 11.025, "positions_angstrom": {"Al": [[1.487, 6.53, 7.288], [8.688, 3.58, 10.026], [3.198, 7.863, 9.046], [0.556, 7.796, 4.242], [0.262, 9.268, 6.776], [0.401, 9.182, 1.431], [4.112, 8.028, 6.077], [6.595, 5.719, 2.47], [2.749, 5.548, 4.372], [2.843, 2.328, 4.207], [10.728, 5.202, 3.901], [0.466, 7.393, 10.502], [5.884, 6.267, 5.26], [7.342, 5.548, 8.08], [9.093, 7.477, 3.144], [0.367, 1.994, 10.097], [4.078, 4.688, 2.007], [6.291, 3.634, 4.218]], "O": [[5.924, 7.841, 6.176], [3.996, 9.903, 6.245], [4.462, 2.136, 9.97], [2.907, 1.165, 0.968], [6.549, 5.639, 9.59], [6.359, 7.826, 0.09], [6.464, 0.376, 8.496], [3.329, 6.303, 2.405], [5.044, 3.421, 5.437], [1.606, 7.893, 0.872], [8.028, 9.423, 6.421], [5.347, 9.611, 4.255], [0.979, 7.785, 6.099], [8.009, 2.096, 9.599], [5.955, 5.275, 6.903], [4.199, 6.899, 10.033], [0.836, 10.748, 1.729], [10.685, 9.04, 10.759], [1.528, 10.406, 7.02], [1.518, 7.325, 9.121], [4.109, 6.562, 5.024], [6.988, 5.273, 4.349], [10.407, 9.4, 5.193], [8.395, 10.126, 9.867], [0.017, 5.755, 7.98], [4.091, 8.694, 1.379], [5.726, 10.221, 10.652], [8.251, 6.432, 1.975], [10.275, 6.3, 0.044], [8.227, 1.551, 6.918], [8.021, 6.959, 7.379], [2.088, 8.491, 3.326], [0.522, 2.143, 0.761], [5.478, 5.691, 1.014], [0.219, 3.256, 7.39], [1.936, 5.114, 6.154], [3.954, 0.945, 4.361], [6.503, 8.853, 8.508], [1.194, 6.148, 3.877], [3.347, 3.822, 0.704], [8.747, 4.47, 8.38], [3.363, 9.586, 8.834], [3.834, 3.624, 7.826], [6.071, 7.268, 3.365], [10.274, 4.856, 2.288], [7.499, 2.479, 4.456], [2.124, 2.547, 5.763], [1.585, 1.801, 3.175], [6.517, 9.561, 1.968], [10.505, 8.351, 2.65], [6.167, 0.538, 5.722], [9.882, 6.688, 4.442], [10.912, 3.883, 4.95], [10.282, 9.282, 8.185], [8.59, 0.217, 4.652], [10.705, 0.483, 9.618], [8.403, 4.405, 0.444], [5.678, 4.109, 2.671], [8.048, 8.794, 3.908], [3.21, 4.027, 3.573], [3.24, 7.295, 7.371], [6.281, 2.945, 7.826], [10.475, 3.502, 9.72], [2.138, 2.39, 9.643], [3.518, 0.979, 7.715]], "Si": [[6.42, 8.829, 3.374], [5.21, 3.791, 6.972], [2.833, 7.809, 2.046], [7.278, 1.734, 8.235], [6.821, 10.156, 9.448], [3.51, 2.269, 8.649], [10.019, 10.058, 9.569], [7.619, 1.254, 5.435], [1.4, 1.208, 1.735], [5.555, 9.067, 0.745], [1.044, 3.669, 6.029], [5.623, 6.454, 10.612], [9.411, 5.455, 1.113], [3.004, 10.482, 7.563], [10.434, 4.339, 8.267], [7.188, 8.284, 7.178], [8.854, 9.741, 5.083], [3.27, 2.404, 0.038], [4.837, 10.916, 5.099]]}}, "structure_relaxed_by_dft": {"cubic_cell_side_angstrom": 11.009, "positions_angstrom": {"Al": [[1.494, 6.527, 7.279], [8.67, 3.575, 10.009], [3.197, 7.858, 9.03], [0.556, 7.794, 4.249], [0.265, 9.263, 6.761], [0.379, 9.164, 1.427], [4.114, 8.025, 6.059], [6.575, 5.703, 2.464], [2.749, 5.553, 4.35], [2.85, 2.334, 4.202], [10.71, 5.194, 3.908], [0.466, 7.384, 10.488], [5.87, 6.261, 5.239], [7.334, 5.539, 8.063], [9.075, 7.451, 3.152], [0.365, 1.99, 10.078], [4.066, 4.678, 2.0], [6.277, 3.619, 4.206]], "O": [[5.925, 7.831, 6.152], [3.994, 9.897, 6.233], [4.459, 2.135, 9.965], [2.894, 1.145, 0.967], [6.54, 5.619, 9.574], [6.353, 7.811, 0.094], [6.447, 0.376, 8.472], [3.32, 6.29, 2.415], [5.038, 3.411, 5.429], [1.594, 7.882, 0.884], [8.017, 9.421, 6.417], [5.337, 9.594, 4.249], [0.985, 7.78, 6.093], [8.011, 2.084, 9.58], [5.948, 5.28, 6.885], [4.191, 6.883, 10.011], [0.815, 10.726, 1.747], [10.667, 9.026, 10.74], [1.526, 10.408, 7.005], [1.519, 7.321, 9.11], [4.101, 6.559, 5.013], [6.972, 5.262, 4.333], [10.394, 9.371, 5.176], [8.373, 10.103, 9.851], [0.023, 5.752, 7.967], [4.083, 8.679, 1.384], [5.703, 10.207, 10.632], [8.23, 6.423, 1.974], [10.254, 6.293, 0.04], [8.234, 1.536, 6.905], [8.024, 6.953, 7.378], [2.093, 8.483, 3.346], [0.517, 2.134, 0.759], [5.458, 5.678, 1.014], [0.241, 3.251, 7.395], [1.944, 5.112, 6.147], [3.959, 0.951, 4.334], [6.473, 8.836, 8.491], [1.184, 6.143, 3.876], [3.314, 3.813, 0.707], [8.737, 4.459, 8.363], [3.355, 9.582, 8.825], [3.834, 3.638, 7.831], [6.051, 7.253, 3.347], [10.251, 4.854, 2.295], [7.507, 2.491, 4.453], [2.142, 2.54, 5.765], [1.586, 1.807, 3.178], [6.516, 9.551, 1.962], [10.482, 8.327, 2.65], [6.166, 0.544, 5.711], [9.857, 6.67, 4.458], [10.908, 3.872, 4.95], [10.265, 9.268, 8.164], [8.577, 0.208, 4.625], [10.69, 0.48, 9.601], [8.387, 4.395, 0.447], [5.663, 4.084, 2.656], [8.028, 8.763, 3.912], [3.208, 4.025, 3.572], [3.243, 7.296, 7.356], [6.283, 2.946, 7.809], [10.461, 3.502, 9.714], [2.132, 2.376, 9.627], [3.536, 0.988, 7.696]], "Si": [[6.407, 8.813, 3.364], [5.205, 3.795, 6.963], [2.826, 7.801, 2.055], [7.274, 1.726, 8.216], [6.798, 10.139, 9.429], [3.511, 2.271, 8.638], [9.995, 10.04, 9.553], [7.623, 1.253, 5.42], [1.388, 1.201, 1.744], [5.545, 9.056, 0.744], [1.061, 3.663, 6.027], [5.615, 6.44, 10.596], [9.39, 5.452, 1.113], [3.005, 10.476, 7.549], [10.423, 4.335, 8.256], [7.178, 8.273, 7.167], [8.839, 9.72, 5.072], [3.255, 2.392, 0.043], [4.834, 10.906, 5.086]]}}, "run_times": ["melt and quench on the learned potential PET-MAD-S 1.6, 6 runs (97 to 102 atoms): 3,425 to 6,563 s each on 4 vCPUs (AMD EPYC, Intel Xeon).", "r²SCAN+rVV10 relaxation in VASP, 6 runs (97 to 102 atoms): 187 to 408 s each on 16 vCPUs (AMD EPYC, Intel Xeon).", "r²SCAN response to a field in VASP, 4 runs (97 to 102 atoms): 554 to 1,628 s each on 16 vCPUs (AMD EPYC, Intel Xeon).", "r²SCAN+rVV10 force constants in VASP, 4 runs (97 to 102 atoms): 451 to 645 s each on 16 vCPUs (AMD EPYC, Intel Xeon).", "r²SCAN+rVV10 elastic constants in VASP, 6 runs (97 to 102 atoms): 602 to 938 s each on 16 vCPUs (AMD EPYC, Intel Xeon).", "HSE06 levels in VASP, 4 runs (97 to 102 atoms): 114 to 128 s each on 16 vCPUs (AMD EPYC, Intel Xeon).", "r²SCAN optical spectrum in VASP, 4 runs (97 to 102 atoms): 346 to 693 s each on 16 vCPUs (AMD EPYC, Intel Xeon).", "r²SCAN response to a field in VASP (again, by damped steps, as the Born charges had missed their sum rule), 3 runs (97 to 102 atoms): 1,626 to 2,547 s each on 16 vCPUs (AMD EPYC)."]}